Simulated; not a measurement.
{"formula": "KSnS3", "space_group": "P-1", "property": "relaxed structure and formation energy", "method": {"name": "r²SCAN+rVV10", "program": "dft"}, "notes": ["The values with spin–orbit coupling rest on a further run, with no atom moved. All the others leave it out.", "The hull is built from a list of measured and predicted phases of these elements, in the same method. Most of those were relaxed by a learned potential and then loosely by DFT, which in a few left the potential's cell as it was.", "A label such as S1 counts that element's sites, in the structure's order.", "The formation energy is relative to bcc K, grey Sn and orthorhombic S₈.", "Our list of phases has no other structure of this formula, so none was compared.", "The gap in r²SCAN+rVV10 is typically 20 to 30% too narrow, by our tests."], "structure": {"cell": {"a": 6.615, "b": 6.269, "c": 7.836, "alpha": 91.68, "beta": 117.06, "gamma": 111.08}, "sites": [["K", "2i", 0.2453, 0.1768, 0.3622], ["Sn", "2i", 0.2261, 0.5326, 0.9228], ["S", "2i", 0.1683, 0.6396, 0.6025], ["S", "2i", 0.248, 0.6817, 0.2245], ["S", "2i", 0.3132, 0.1886, 0.9467]], "relaxed_in": "r²SCAN+rVV10", "before_relaxation": {"source": "a calculated one, made by putting other elements into a structure from the Materials Project or the Crystallography Open Database and relaxing it with the learned potential PET-OMat", "space_group": "P-1", "cell": {"a": 6.739, "b": 7.423, "c": 7.648, "alpha": 104.42, "beta": 112.31, "gamma": 109.29}, "sites": [["K", "2i", 0.2461, 0.1781, 0.3529], ["Sn", "2i", 0.2209, 0.5103, 0.9244], ["S", "2i", 0.1855, 0.5889, 0.6178], ["S", "2i", 0.2414, 0.7196, 0.2383], ["S", "2i", 0.3185, 0.2253, 0.9376]]}}, "values": {"formation_energy_eV_per_atom": -0.819, "energy_above_hull_meV_per_atom": 22, "cohesive_energy_eV_per_atom": 3.54, "band_gap_eV": 1.6, "gap_is_direct": false, "least_direct_gap_eV": 1.81, "density_g_per_cm3": 3.21, "volume_Å3_per_atom": 26.26, "magnetic_order": "none", "formation_energy_with_spin_orbit_eV_per_atom": -0.816, "band_gap_with_spin_orbit_eV": 1.61, "least_direct_gap_with_spin_orbit_eV": 1.81, "dimensions_of_bonding": 3, "is_polar": false, "nearest_neighbours_Å": {"S–S": 2.09, "Sn–S": 2.42, "K–S": 3.19}, "neighbours": {"K": "9 S at 3.19 to 3.89 Å [1 more S at 4.39 Å]", "Sn": "5 S at 2.42 to 2.57 Å", "S1": "1 S at 2.09 Å, 1 Sn at 2.51 Å (S–S–Sn 102°) and 4 K at 3.44 to 3.89 Å", "S2": "2 Sn at 2.44 and 2.56 Å (92° apart) and 3 K (1 at 3.21, 1 at 3.26 and 1 at 3.37 Å)", "S3": "2 Sn at 2.42 and 2.57 Å (87° apart) and 2 K at 3.19 and 3.48 Å"}, "shortest_distances_of_other_pairs_Å": {"Sn–Sn": 3.45, "K–K": 3.94}, "lowest_mixture_of_other_formulas": [{"formula": "K2Sn2S5", "space_group": "C2/c", "share_of_atoms": 0.6, "formation_energy_eV_per_atom": -0.933, "structure_is_from": "the Materials Project"}, {"formula": "KSnS4", "space_group": "P2_1/c", "share_of_atoms": 0.4, "formation_energy_eV_per_atom": -0.702, "structure_is_from": "the Materials Project"}], "energy_above_that_mixture_meV_per_atom": 22}, "notes_on_the_results": {"notes": ["DFT reaches this structure both by itself and after a learned potential has taken the relaxation's first steps. No distortion of lower symmetry was looked for, except any that an order of spins or orbitals brings, so the crystal may be unstable against one.", "Through its 5 S, Sn shares edges with 2 Sn. That count leaves out K.", "No moments survive from a start with parallel spins.", "The band gap is indirect, from the zone-boundary point k = (0.5, −0.5, 0) to the zone-boundary point k = (0, 0.5, 0). The least direct gap lies at a point near k = (0.1, −0.12, 0.11). Here k is in the reciprocal axes of the conventional cell."], "on_the_method": {"known_error": "On compounds with a large volume per atom in our tests, it missed measured formation enthalpies by 0.06 eV per atom and volumes by 1.7% on average. Its competing phases and elements may have used any of our builds. Put on one zero, their energies agreed within 0.13 meV per atom in nine of ten, but about one magnetic run in fifty ended in another state."}}, "run_times": {"relaxation_and_ground_state": ["r²SCAN+rVV10 single point, 3 runs (10 atoms): from 5 s (36 k-points, spin-polarised) to 10 s (168 k-points) on 16 vCPUs, summing to 24 s.", "r²SCAN+rVV10 single point (10 atoms, 36 k-points): 11 s on 4 vCPUs (Intel Xeon).", "r²SCAN+rVV10 relaxation, 4 runs (10 atoms): from 4 s (36 k-points, 2 steps) to 13 s (36 k-points, 8 steps) on 16 vCPUs, summing to 28 s.", "r²SCAN+rVV10 single point with band energies, 3 runs (10 atoms, 48 k-points): from 7 s (bands at 156 k-points) to 10 s (bands at 30 k-points) on 16 vCPUs, summing to 27 s.", "r²SCAN+rVV10+SOC single point with band energies (10 atoms, 36 k-points, bands at 14 k-points): 7 s on 16 vCPUs (AMD EPYC).", "Together these used 24 vCPU-minutes."]}}